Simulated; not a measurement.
{"subject": "A step of wet etching: the Si–Si bond of SiH(SiH₃)₂–SiH₃, attacked in water by OH⁻, with no further water molecules", "context": "The cluster is a free molecule that stands for one site of silicon, with no lattice to hold it. The etchant is met in TMAH, KOH and ammonia baths. Clusters and etchants are crossed systematically, so this needn't be a workable etch, and one step's rate isn't a film's etch rate.", "cluster_smiles": "[SiH3][SiH:1]([SiH3])[SiH3:2]", "etchant_smiles": "[OH-:3]", "numbered_atoms": "1 is the centre, 2 leaves it, and 3 or an atom like it attacks. Protons on N, O, S and halogens are free to move, so the names are of the starting forms.", "total_charge": -1, "method": {"search": "A learned potential (OrbMol-v2), with a correction for the solvent that we fitted to DFT, searched at random for the complexes, intermediates and saddles, with protons passing directly or by way of the other molecules. It kept only paths on which the named etchant breaks the named bond, though a water may bind the centre too, and which leave the cluster's other bonds whole. So an attack by another of the molecules, on another bond or on a capping group may be faster. Most of that search ran on a quicker network that we taught to copy the potential, which then refined the lowest. All structures are closed shells, so no path by way of radicals, or of the solid's own electrons and holes, was searched.", "structures_and_vibrations": "B3LYP-D4 in PySCF, in a C-PCM continuum of water with SMD's radii (but at least 2 Å for metals), then converged the lowest candidates, followed each saddle downhill to both its ends by relaxations in short steps, and gave the vibrations, by differences of its forces. Its basis is def2-SVP on H to F, and def2-TZVP on heavier atoms without the main groups' f functions, with diffuse functions on N, chalcogens and halogens. Every structure, vibration and energy here is from DFT or beyond. ", "energies": "Final energies are single points by PySCF, in the def2-TZVPD basis with density fitting, in SMD's continuum of water at 25 °C, with SMD18's radii for Br and I and at least 2 Å for each metal. Elements past Kr have def2's scalar-relativistic core potentials, and there is no other relativity, no spin–orbit coupling and no counterpoise correction. The second continuum is C-PCM, with 1.2 times the van der Waals radii (1.32 Å for H, and at least 2.4 Å for metals) and no surface tensions. The values in a vacuum are on the same structures. There most ions with two or more negative charges don't bind their last electrons, which only the basis holds in. CCSD(T) is a composite estimate of its basis limit in a vacuum, with ωB97M-V's solvation energy added: Hartree–Fock in quadruple zeta, MP2's correlation extrapolated from triple and quadruple zeta (both by PySCF), and Psi4's DLPNO-CCSD(T) less its local MP2 in triple zeta, with its normal cut-offs, but for a tight one on pairs and looser ones on triples. The bases are jun-cc-pV(n+d)Z for H, B to F and Al to Cl, cc-pwCVnZ for the d block, and aug-cc-pwCVnZ less its highest diffuse shell for the heavier p block, with core potentials from Cu on. The d block's outer cores and the heavier p block's d shells are correlated, and other cores are frozen. On 14 small reactions of ours, the local approximation was 0.014 eV (0.6% of their mean size) from canonical CCSD(T) on average, and at most 0.04 eV (3%), and bound every complex a little too weakly.", "charges_and_bond_orders": "Charges, Wiberg's bond orders (both in intrinsic atomic orbitals) and frontier levels are ωB97M-V's in SMD. Atoms are numbered by their lines in that point's own structure, and angles are in degrees.", "free_energies": "A free energy adds to each method's energy the zero-point and thermal terms of a rigid rotor and harmonic oscillator, with Grimme's free-rotor entropy for soft modes, at 1 mol/L. Each state is the lowest arrangement that was found for it, with no symmetry number or entropy of conformers, so values are for one bond. Changes of conformer and of hydrogen bonds, the moves of protons away from an intermediate's centre or within the reactants' and products' complexes, and a metal's uptake of water are all taken to be fast.", "barriers_and_rates": "The barrier is the largest rise in free energy along the path, from the separate reactants, their complex, or any intermediate that is reached before that rise's top. B3LYP-D4, with estimated thermal terms, judges which minima off the path are so reached. But where such a minimum seemed deep enough to raise the barrier, and its way in lay within about 30 kJ/mol of that top, ωB97M-V at 25 °C settles it for all methods. Every method's barrier is along the path that is lowest by ωB97M-V, which needn't be its own lowest. Rates are Eyring's, with no tunnelling or recrossing. The continuum is that of pure water at 25 °C at every temperature, which is a rough stand-in for a hot or concentrated bath, and its own entropy is counted in the energy. Bringing molecules together costs a gas's entropy here, so a barrier from the separate reactants probably grows too fast with temperature, by roughly 15 kJ/mol in 100 K, and these rates give no reliable activation energy."}, "known_errors": "These calculations missed their check against measurements, in every method. On 31 measured rates of molecules in water, ωB97M-V's barriers are 13 kJ/mol (17%) off on average, which is over a hundredfold in rate. It orders 49 of 53 clearly different pairs of molecules' rates rightly, but its differences are about as far off as the measured ones are large. Against 19 etch rates of Si, Ge and their compounds, each taken as one site's barrier, it's 27 kJ/mol (30%) off, and orders only 16 of 21 clear pairs rightly, so it doesn't predict selectivities. Its 22 activation energies are 30 kJ/mol (51%) too low on average. No molecule tested an oxidation, fluoride's attack on Si, or any bond of Si or Ge but Si–O, and nothing tested HfO₂, ZrO₂, a low-k film or any III–V compound but AlN. For Si–Si and Si–H bonds, ωB97M-V's barriers are 4 kJ/mol (5%) off on average against five etch rates of silicon, in baths with no oxidant. The continuum alone hydrates a small ion too weakly, so with few waters the separate reactants lie too high, by tens of kJ/mol where there are none, and the levels above them are too low. The barrier can still be much higher, with so little water to carry a proton or hydrate the group that leaves. Water's own path also runs in such a bath, so a barrier above water's doesn't mean that this etchant slows the step. In our own tests, three new searches in place of the one, with an earlier and less thorough way of following them up, moved 102 barriers by 4 kJ/mol (6%) on average, 13 of them by over 10, and by at most 26. Converging and vibrating the structures again in a triple-zeta basis on every atom moved 21 smaller cases' barriers by 1.2 kJ/mol (1.4%) on average, and by at most 4. The forces leave out the grid's response. Adding it, on a finer grid, moved 34 structures' free energies by 0.3 kJ/mol on average (0.4% of a typical barrier), and by at most 3.", "separate_reactants": {"about": "The zero of every level is the cluster alone at 1 mol/L, and the etchant together with its waters at 1 mol/L, each in the continuum.", "cluster": {"centre": "Si2", "centre's_charge": -0.0, "centre's_neighbours": [{"atoms": "Si2–Si4", "group": "SiH₃, which leaves", "length_ang": 2.346, "bond_order": 1.0, "charge": 0.41}, {"atoms": "Si2–Si1", "group": "SiH₃", "length_ang": 2.346, "bond_order": 1.0, "charge": 0.41, "angle_from_the_leaving_atom": 110}, {"atoms": "Si2–Si3", "group": "SiH₃", "length_ang": 2.346, "bond_order": 1.0, "charge": 0.41, "angle_from_the_leaving_atom": 110}, {"atoms": "Si2–H8", "group": "H", "length_ang": 1.491, "bond_order": 0.96, "charge": -0.09, "angle_from_the_leaving_atom": 109}], "highest_filled_eV": -9.767, "lowest_empty_eV": 1.078}, "etchant_with_its_waters": {"molecules": "OH⁻", "highest_filled_eV": -9.125}}, "mechanism": "associative: the centre takes a new group, and the bond breaks afterwards", "lowest_path_found": [{"point": "the reactants' complex", "molecules": "Si₄H₁₀ + OH⁻", "free_energy_at_25_C_kJ_per_mol": {"ωB97M-V": 17.6, "PBE0-D3(BJ)": 18.5, "r²SCAN-D4": 15.7, "LC-ωPBE-D3(BJ)": 19.7, "CCSD(T)": 18.3, "ωB97M-V in C-PCM": 21.2}, "energy_without_thermal_terms_by_ωB97M-V_kJ_per_mol": -7.8, "centre": "Si2", "centre's_charge": -0.0, "centre's_neighbours": [{"atoms": "Si2–Si4", "group": "SiH₃, which leaves", "length_ang": 2.346, "bond_order": 1.0, "charge": 0.41}, {"atoms": "Si2–Si1", "group": "SiH₃", "length_ang": 2.346, "bond_order": 1.0, "charge": 0.41, "angle_from_the_leaving_atom": 109}, {"atoms": "Si2–Si3", "group": "SiH₃", "length_ang": 2.345, "bond_order": 1.0, "charge": 0.41, "angle_from_the_leaving_atom": 112}, {"atoms": "Si2–H9", "group": "H", "length_ang": 1.491, "bond_order": 0.96, "charge": -0.09, "angle_from_the_leaving_atom": 109}]}, {"point": "saddle 1", "what": "Between the two ends of its descents, Si2–O5 forms.", "unstable_mode_per_cm": "85i", "that_mode_mostly_changes": ["Si2–O5"], "free_energy_at_25_C_kJ_per_mol": {"ωB97M-V": 30.3, "PBE0-D3(BJ)": 34.8, "r²SCAN-D4": 28.2, "LC-ωPBE-D3(BJ)": 36.7, "CCSD(T)": 35.1, "ωB97M-V in C-PCM": 20.6}, "energy_without_thermal_terms_by_ωB97M-V_kJ_per_mol": -4.9, "centre": "Si2", "centre's_charge": 0.06, "centre's_neighbours": [{"atoms": "Si2–Si4", "group": "SiH₃, which leaves", "length_ang": 2.337, "bond_order": 1.0, "charge": 0.42}, {"atoms": "Si2–Si1", "group": "SiH₃", "length_ang": 2.356, "bond_order": 0.97, "charge": 0.36, "angle_from_the_leaving_atom": 108}, {"atoms": "Si2–Si3", "group": "SiH₃", "length_ang": 2.339, "bond_order": 1.0, "charge": 0.41, "angle_from_the_leaving_atom": 112}, {"atoms": "Si2–O5", "group": "OH", "length_ang": 2.987, "bond_order": 0.04, "charge": -1.22, "hydrogen_bonds_accepted": 0, "angle_from_the_leaving_atom": 70}, {"atoms": "Si2–H9", "group": "H", "length_ang": 1.487, "bond_order": 0.96, "charge": -0.1, "angle_from_the_leaving_atom": 112}]}, {"point": "intermediate 1", "what": "an adduct", "molecules": "Si₄H₁₁O⁻", "free_energy_at_25_C_kJ_per_mol": {"ωB97M-V": -20.9, "PBE0-D3(BJ)": -19.8, "r²SCAN-D4": -22.4, "LC-ωPBE-D3(BJ)": -4.6, "CCSD(T)": -10.2, "ωB97M-V in C-PCM": -53.4}, "energy_without_thermal_terms_by_ωB97M-V_kJ_per_mol": -55.2, "centre": "Si2", "centre's_charge": 0.55, "centre's_neighbours": [{"atoms": "Si2–Si4", "group": "SiH₃, which leaves", "length_ang": 2.852, "bond_order": 0.44, "charge": -0.05}, {"atoms": "Si2–Si1", "group": "SiH₃", "length_ang": 2.332, "bond_order": 0.96, "charge": 0.32, "angle_from_the_leaving_atom": 79}, {"atoms": "Si2–Si3", "group": "SiH₃", "length_ang": 2.332, "bond_order": 0.96, "charge": 0.32, "angle_from_the_leaving_atom": 79}, {"atoms": "Si2–O5", "group": "OH", "length_ang": 1.75, "bond_order": 0.54, "charge": -0.97, "hydrogen_bonds_accepted": 0, "angle_from_the_leaving_atom": 171}, {"atoms": "Si2–H9", "group": "H", "length_ang": 1.487, "bond_order": 0.89, "charge": -0.16, "angle_from_the_leaving_atom": 77}]}, {"point": "saddle 2", "what": "Between the two ends of its descents, Si2–Si4 breaks.", "unstable_mode_per_cm": "103i", "that_mode_mostly_changes": ["Si2–Si4"], "free_energy_at_25_C_kJ_per_mol": {"ωB97M-V": 5.4, "PBE0-D3(BJ)": 4.9, "r²SCAN-D4": -0.2, "LC-ωPBE-D3(BJ)": 24.0, "CCSD(T)": 14.9, "ωB97M-V in C-PCM": -28.5}, "energy_without_thermal_terms_by_ωB97M-V_kJ_per_mol": -28.3, "centre": "Si2", "centre's_charge": 0.59, "centre's_neighbours": [{"atoms": "Si2–Si4", "group": "SiH₃, which leaves", "length_ang": 2.736, "bond_order": 0.52, "charge": -0.02}, {"atoms": "Si2–Si1", "group": "SiH₃", "length_ang": 2.347, "bond_order": 0.94, "charge": 0.31, "angle_from_the_leaving_atom": 85}, {"atoms": "Si2–Si3", "group": "SiH₃", "length_ang": 2.424, "bond_order": 0.78, "charge": 0.23, "angle_from_the_leaving_atom": 177}, {"atoms": "Si2–O5", "group": "OH", "length_ang": 1.708, "bond_order": 0.65, "charge": -0.92, "hydrogen_bonds_accepted": 0, "angle_from_the_leaving_atom": 88}, {"atoms": "Si2–H9", "group": "H", "length_ang": 1.499, "bond_order": 0.86, "charge": -0.18, "angle_from_the_leaving_atom": 84}]}, {"point": "intermediate 2", "what": "an intermediate with the bond broken and a new group on the centre", "molecules": "Si₃H₈O + SiH₃⁻", "free_energy_at_25_C_kJ_per_mol": {"ωB97M-V": -12.3, "PBE0-D3(BJ)": -7.6, "r²SCAN-D4": -14.5, "LC-ωPBE-D3(BJ)": 7.7, "CCSD(T)": -3.2, "ωB97M-V in C-PCM": -45.6}, "energy_without_thermal_terms_by_ωB97M-V_kJ_per_mol": -41.4, "centre": "Si2", "centre's_charge": 0.69, "centre's_neighbours": [{"atoms": "Si2–Si4", "group": "SiH₃, which leaves", "length_ang": 3.996, "bond_order": 0.04, "charge": -0.27}, {"atoms": "Si2–Si1", "group": "SiH₃", "length_ang": 2.355, "bond_order": 0.96, "charge": 0.33, "angle_from_the_leaving_atom": 70}, {"atoms": "Si2–Si3", "group": "SiH₃", "length_ang": 2.354, "bond_order": 0.95, "charge": 0.33, "angle_from_the_leaving_atom": 99}, {"atoms": "Si2–O5", "group": "OH", "length_ang": 1.663, "bond_order": 0.76, "charge": -0.94, "hydrogen_bonds_accepted": 0, "angle_from_the_leaving_atom": 52}, {"atoms": "Si2–H9", "group": "H", "length_ang": 1.489, "bond_order": 0.92, "charge": -0.14, "angle_from_the_leaving_atom": 151}]}, {"point": "saddle 3", "what": "Between the two ends of its descents, H16 moves from O5 to Si4.", "unstable_mode_per_cm": "1155i", "that_mode_mostly_changes": ["O5–H16", "Si4–H16"], "free_energy_at_25_C_kJ_per_mol": {"ωB97M-V": -3.6, "PBE0-D3(BJ)": -3.7, "r²SCAN-D4": -18.1, "LC-ωPBE-D3(BJ)": 12.4, "CCSD(T)": 4.7, "ωB97M-V in C-PCM": -33.6}, "energy_without_thermal_terms_by_ωB97M-V_kJ_per_mol": -23.8, "centre": "Si2", "centre's_charge": 0.71, "centre's_neighbours": [{"atoms": "Si2–Si4", "group": "SiH₃, which leaves", "length_ang": 4.008, "bond_order": 0, "charge": 0.01}, {"atoms": "Si2–Si1", "group": "SiH₃", "length_ang": 2.354, "bond_order": 0.95, "charge": 0.33, "angle_from_the_leaving_atom": 136}, {"atoms": "Si2–Si3", "group": "SiH₃", "length_ang": 2.362, "bond_order": 0.94, "charge": 0.3, "angle_from_the_leaving_atom": 69}, {"atoms": "Si2–O5", "group": "OH", "length_ang": 1.632, "bond_order": 0.86, "charge": -1.04, "hydrogen_bonds_accepted": 0, "angle_from_the_leaving_atom": 45}, {"atoms": "Si2–H9", "group": "H", "length_ang": 1.5, "bond_order": 0.87, "charge": -0.19, "angle_from_the_leaving_atom": 117}], "other_changing_bonds": [{"atoms": "Si4–H16", "length_ang": 1.829, "bond_order": 0.56}, {"atoms": "O5–H16", "length_ang": 1.246, "bond_order": 0.38}]}, {"point": "the products' complex", "molecules": "Si₃H₇O⁻ + SiH₄", "free_energy_at_25_C_kJ_per_mol": {"ωB97M-V": -82.8, "PBE0-D3(BJ)": -63.8, "r²SCAN-D4": -80.5, "LC-ωPBE-D3(BJ)": -65.6, "CCSD(T)": -77.2, "ωB97M-V in C-PCM": -99.5}, "energy_without_thermal_terms_by_ωB97M-V_kJ_per_mol": -108.2, "centre": "Si2", "centre's_charge": 0.77, "centre's_neighbours": [{"atoms": "Si2–Si4", "group": "SiH₄, which leaves", "length_ang": 4.428, "bond_order": 0, "charge": 0.57}, {"atoms": "Si2–Si1", "group": "SiH₃", "length_ang": 2.37, "bond_order": 0.9, "charge": 0.27}, {"atoms": "Si2–Si3", "group": "SiH₃", "length_ang": 2.373, "bond_order": 0.9, "charge": 0.27}, {"atoms": "Si2–O5", "group": "O", "length_ang": 1.596, "bond_order": 1.02, "charge": -1.23, "hydrogen_bonds_accepted": 0}, {"atoms": "Si2–H9", "group": "H", "length_ang": 1.511, "bond_order": 0.84, "charge": -0.22}]}], "barrier": {"at_25_C_kJ_per_mol": {"ωB97M-V": 30.3, "PBE0-D3(BJ)": 34.8, "r²SCAN-D4": 28.2, "LC-ωPBE-D3(BJ)": 36.7, "CCSD(T)": 35.1, "ωB97M-V in C-PCM": 24.9}, "range_over_the_methods_kJ_per_mol": 11.8, "that_range_as_percent_of_ωB97M-V's_barrier": 39, "by_ωB97M-V_it_runs": "from the separate reactants to saddle 1", "its_parts_by_ωB97M-V_kJ_per_mol": {"energy_in_a_vacuum": -128.5, "the_continuum": 123.6, "zero_point_energy": 5.9, "thermal_enthalpy": -1.1, "minus_T_times_entropy": 30.4}, "the_same_rise_by_the_structures'_B3LYP-D4_kJ_per_mol": 34.3}, "rates": [{"celsius": 25, "barrier_by_ωB97M-V_kJ_per_mol": 30.3, "log10_of_the_rate_per_second_with_1_mol_per_L_of_etchant": {"ωB97M-V": 7.5, "PBE0-D3(BJ)": 6.7, "r²SCAN-D4": 7.9, "LC-ωPBE-D3(BJ)": 6.4, "CCSD(T)": 6.7, "ωB97M-V in C-PCM": 8.4}, "log10_of_the_dilute_rate_constant_from_the_separate_reactants_by_ωB97M-V_L_per_mol_s": 7.5}, {"celsius": 80, "barrier_by_ωB97M-V_kJ_per_mol": 35.8, "log10_of_the_rate_per_second_with_1_mol_per_L_of_etchant": {"ωB97M-V": 7.6, "PBE0-D3(BJ)": 6.9, "r²SCAN-D4": 7.9, "LC-ωPBE-D3(BJ)": 6.6, "CCSD(T)": 6.9, "ωB97M-V in C-PCM": 9.0}}], "net_reaction": {"about": "That bond's reaction with the neutral reagent, between separate molecules in the continuum with no explicit water, each at 1 mol/L but for water, which is pure. Against eight measured equilibria, ωB97M-V's net reactions are 28 kJ/mol (109%) too favourable for the four in which HF replaces a borate's OH, and 6 (47%) off on average for the rest.", "smiles": "O + [SiH3][SiH]([SiH3])[SiH3] >> O[SiH]([SiH3])[SiH3] + [SiH4]", "free_energy_at_25_C_kJ_per_mol": {"ωB97M-V": -60.4, "PBE0-D3(BJ)": -39.5, "r²SCAN-D4": -52.9, "LC-ωPBE-D3(BJ)": -45.9, "CCSD(T)": -53.1, "ωB97M-V in C-PCM": -64.4}, "energy_without_thermal_terms_by_ωB97M-V_kJ_per_mol": -42.9}, "starts_in_the_search": 14431, "series": ["Si–SiH₃, with H or SiH₃ on the centre, in which what changes is the number of SiH₃ groups on the centre", "SiH–SiH₃, with SiH₃ or GeH₃ on the centre, in which what changes is the number of GeH₃ groups on the centre", "MH with three M′H₃ groups, one of which leaves, in which what changes is the elements M and M′", "SiH–SiH₃, with SiH₃ or OSiH₃ on the centre, in which what changes is the number of OSiH₃ groups on the centre", "SiH(SiH₃)₂–SiH₃ with each etchant"], "structures_ang": {"the separate cluster": ["Si -0.854 -2.035 -0.219", "Si -0.554 0.232 0.304", "Si -0.176 1.452 -1.663", "Si 1.281 0.477 1.745", "H 0.366 -2.557 -0.890", "H -1.093 -2.835 1.012", "H -2.010 -2.222 -1.136", "H -1.780 0.748 0.977", "H 1.048 0.942 -2.337", "H 0.017 2.896 -1.365", "H -1.322 1.314 -2.602", "H 1.491 1.907 2.096", "H 1.077 -0.292 3.001", "H 2.510 -0.028 1.078"], "the reactants' complex": ["Si 2.368 -0.679 -1.051", "Si 0.166 0.122 -0.938", "Si -1.225 -1.578 -0.118", "Si 0.117 2.037 0.415", "O -2.586 0.451 2.892", "H 2.453 -1.886 -1.915", "H 2.837 -1.044 0.312", "H 3.284 0.357 -1.599", "H -0.282 0.492 -2.312", "H -0.741 -2.037 1.209", "H -2.630 -1.111 0.017", "H -1.206 -2.737 -1.051", "H 1.024 3.073 -0.150", "H -1.252 2.609 0.494", "H 0.584 1.707 1.786", "H -2.912 0.223 2.009"], "saddle 1": ["Si -0.544 -0.100 -2.492", "Si -0.563 -0.295 -0.145", "Si 1.322 -1.535 0.472", "Si -0.508 1.862 0.753", "O -0.511 -0.433 2.839", "H -0.575 -1.426 -3.175", "H -1.698 0.689 -3.011", "H 0.697 0.593 -2.942", "H -1.821 -1.005 0.207", "H 0.964 -2.807 1.153", "H 2.118 -1.907 -0.736", "H 2.230 -0.752 1.350", "H -1.732 2.190 1.528", "H -0.429 2.871 -0.350", "H 0.692 2.084 1.600", "H 0.360 -0.029 2.949"], "intermediate 1": ["Si 0.746 0.029 -1.929", "Si -0.699 0.776 -0.258", "Si 0.384 0.944 1.800", "Si -0.470 -1.980 0.441", "O -1.105 2.418 -0.704", "H 2.005 -0.502 -1.336", "H 1.170 1.093 -2.901", "H 0.154 -1.051 -2.771", "H -2.109 0.303 -0.280", "H 1.709 0.265 1.750", "H -0.391 0.335 2.919", "H 0.664 2.352 2.240", "H -1.350 -2.320 1.632", "H 0.756 -2.813 0.777", "H -1.112 -2.873 -0.608", "H -0.351 3.023 -0.772"], "saddle 2": ["Si -0.985 1.328 -0.784", "Si 0.491 -0.267 0.101", "Si 2.080 -0.267 -1.730", "Si -1.279 -0.384 2.183", "O 0.306 -1.956 -0.072", "H -0.413 2.205 -1.854", "H -1.562 2.232 0.253", "H -2.135 0.613 -1.414", "H 1.401 0.362 1.113", "H 2.680 1.097 -1.908", "H 3.263 -1.183 -1.606", "H 1.499 -0.592 -3.075", "H -1.066 0.897 2.959", "H -2.782 -0.361 1.982", "H -1.158 -1.419 3.286", "H -0.342 -2.305 0.566"], "intermediate 2": ["Si 1.000 -0.660 -1.576", "Si 1.373 0.475 0.454", "Si 0.316 2.575 0.329", "Si -1.875 -1.834 0.753", "O 0.863 -0.397 1.775", "H 1.372 -2.098 -1.489", "H -0.417 -0.566 -2.014", "H 1.837 -0.036 -2.642", "H 2.837 0.688 0.621", "H 0.844 3.360 -0.821", "H 0.520 3.377 1.568", "H -1.150 2.405 0.133", "H -2.901 -2.537 1.640", "H -1.750 -2.925 -0.305", "H -2.852 -0.940 -0.005", "H -0.014 -0.887 1.580"], "saddle 3": ["Si -1.441 2.426 1.171", "Si -0.335 0.348 1.157", "Si 1.583 0.622 -0.194", "Si 0.040 -2.682 -1.439", "O -1.307 -0.855 0.637", "H -1.903 2.792 -0.199", "H -0.544 3.518 1.646", "H -2.643 2.422 2.053", "H 0.176 0.127 2.550", "H 2.471 -0.574 -0.239", "H 2.400 1.751 0.340", "H 1.228 0.967 -1.599", "H 1.182 -3.527 -0.923", "H -0.814 -3.726 -2.126", "H 0.688 -2.004 -2.625", "H -0.781 -1.606 -0.209"], "the products' complex": ["Si 1.318 -1.132 -1.879", "Si -0.947 -0.833 -1.250", "Si -0.962 -1.338 1.069", "Si 0.219 2.555 1.352", "O -1.579 0.575 -1.656", "H 1.538 -1.013 -3.352", "H 1.831 -2.479 -1.484", "H 2.225 -0.132 -1.242", "H -1.638 -2.033 -1.854", "H 0.025 -0.540 1.855", "H -2.289 -1.101 1.713", "H -0.621 -2.773 1.311", "H 0.272 4.008 1.046", "H 0.809 2.318 2.693", "H 0.991 1.810 0.331", "H -1.193 2.107 1.347"]}, "run_times": ["search by a learned potential (OrbMol-v2) plus a model of solvation, 3 runs (12 to 16 atoms): 17 to 1,072 s each on 16 vCPUs (AMD EPYC).", "convergence of saddles, with the descents to their ends, by B3LYP-D4 in C-PCM water, in PySCF, 3 runs (16 atoms): 359 to 870 s each on 4 vCPUs (AMD EPYC).", "relaxation of the lowest candidates by B3LYP-D4 in C-PCM water, in PySCF, 9 runs (2 to 16 atoms): 13 to 321 s each on 4 vCPUs (AMD EPYC, Intel Xeon).", "vibrations by B3LYP-D4 in C-PCM water, in PySCF, 8 runs (14 to 16 atoms): 98 to 206 s each on 16 vCPUs (AMD EPYC, Intel Xeon).", "search by a learned potential (OrbMol-v2) plus a model of solvation, 3 runs (2 to 5 atoms): 10 to 16 s each on 4 vCPUs (AMD EPYC).", "vibrations by B3LYP-D4 in C-PCM water, in PySCF, 4 runs (2 to 12 atoms): 4 to 205 s each on 4 vCPUs (AMD EPYC).", "def2-TZVPD single points in PySCF, in four functionals in SMD water, and in ωB97M-V also in C-PCM and a vacuum, 12 runs (2 to 16 atoms): 11 to 259 s each on 4 vCPUs (AMD EPYC, Intel Xeon)."]}